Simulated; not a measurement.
{"formula": "Zr2Fe2Ir2GaAl", "space_group": "P-4m2", "property": "relaxed structure and formation energy", "method": {"name": "r²SCAN", "program": "dft", "known_error": "On magnetic metals in our tests, it missed measured formation enthalpies by 0.08 eV per atom and volumes by 2% on average. Its competing phases and elements may have used any of our builds. Put on one zero, their energies agreed within 0.13 meV per atom in nine of ten, but about one magnetic run in fifty ended in another state."}, "notes": ["A learned potential took the relaxation's first steps, and DFT finished it. No distortion of lower symmetry was looked for, except any that an order of spins or orbitals brings, so the crystal may be unstable against one.", "The values with spin–orbit coupling rest on a further run, with no atom moved and the spins started along c. All the others leave it out.", "The hull is built from a list of measured and predicted phases of these elements, in the same method. Most of those were relaxed by a learned potential and then loosely by DFT, which in a few left the potential's cell as it was.", "In our tests the cohesive energies of 22 transition metals missed by 0.4 eV per atom on average, and a compound carries its elements' errors in proportion.", "The states at the Fermi level are averaged over about 0.1 eV.", "A label such as Zr1 counts that element's sites, in the structure's order.", "Our list of phases has no other structure of this formula, so none was compared.", "r²SCAN puts the magnetic metals Cr, Fe and Co too low in energy beside many of their compounds, so one that has been made can seem unstable, most of all where that element is among its competing phases. In our tests, the formation energies of CoSb, Co₂P, Zr₂Co, HfCo₂, FeGe, FeSi and Cr₃Si lay about 0.1 to 0.2 eV per atom above measured ones, but those of Pt's alloys with Cr or Fe (CrPt₃, FePt, FePt₃ and Fe₃Pt) lay about as far below.", "r²SCAN can give a metal moments that are too large, or that the real one lacks, and can choose the wrong order."], "values": {"formation_energy_eV_per_atom": -0.588, "energy_above_hull_meV_per_atom": 146, "cohesive_energy_eV_per_atom": 5.76, "band_gap_eV": 0.0, "states_at_fermi_level_per_eV_per_atom": 0.36, "unenhanced_sommerfeld_coefficient_mJ_per_K2_per_mol_of_atoms": 0.85, "density_g_per_cm3": 10.43, "volume_Å3_per_atom": 15.42, "magnetic_order": "antiferromagnetic", "kind_of_order_is_decided_in_this_method": true, "net_moment_μB_per_formula_unit": 0.0, "formation_energy_with_spin_orbit_eV_per_atom": -0.581, "band_gap_with_spin_orbit_eV": 0.0, "states_at_fermi_level_with_spin_orbit_per_eV_per_atom": 0.37, "dimensions_of_bonding": 3, "is_polar": false, "nearest_neighbours_Å": {"Ir–Al": 2.69, "Zr–Ir": 2.69, "Zr–Fe": 2.71, "Fe–Ga": 2.72}, "neighbours": {"Zr1": "4 Fe at 2.72 Å, 4 Ir at 2.74 Å, 2 Al at 3.10 Å and 4 Ga at 3.15 Å", "Zr2": "4 Ir at 2.69 Å, 4 Fe at 2.71 Å, 2 Ga at 3.10 Å and 4 Al at 3.15 Å", "Fe": "4 Zr (2 at 2.71 and 2 at 2.72 Å), 2 Al at 2.71 Å, 2 Ga at 2.72 Å and 6 Ir (1 at 3.04, 4 at 3.15 and 1 at 3.17 Å)", "Ir": "4 Zr (2 at 2.69 and 2 at 2.74 Å), 2 Al at 2.69 Å, 2 Ga at 2.74 Å and 6 Fe (1 at 3.04, 4 at 3.15 and 1 at 3.17 Å)", "Ga": "4 Fe at 2.72 Å, 4 Ir at 2.74 Å and 6 Zr (2 at 3.10 and 4 at 3.15 Å)", "Al": "4 Ir at 2.69 Å, 4 Fe at 2.71 Å and 6 Zr (2 at 3.10 and 4 at 3.15 Å)"}, "lowest_mixture_of_other_formulas": [{"formula": "ZrIrAl", "space_group": "Pnma", "share_of_atoms": 0.375, "formation_energy_eV_per_atom": -1.024, "structure_is_from": "Alexandria"}, {"formula": "ZrIrGa", "space_group": "P-62m", "share_of_atoms": 0.375, "formation_energy_eV_per_atom": -0.932, "structure_is_by_analogy": true}, {"formula": "Fe", "share_of_atoms": 0.25}], "energy_above_that_mixture_meV_per_atom": 146}, "structure": {"cell": {"a": 4.458, "c": 6.21}, "sites": [["Zr", "1a", 0, 0, 0], ["Zr", "1c", 0.5, 0.5, 0.5], ["Fe", "2g", 0, 0.5, 0.2518], ["Ir", "2g", 0, 0.5, 0.7421], ["Ga", "1b", 0.5, 0.5, 0], ["Al", "1d", 0, 0, 0.5]], "relaxed_in": "r²SCAN", "before_relaxation": {"source": "a calculated one from the Open Quantum Materials Database", "space_group": "P-4m2", "cell": {"a": 4.401, "c": 6.226}, "sites": [["Zr", "1a", 0, 0, 0], ["Zr", "1c", 0.5, 0.5, 0.5], ["Fe", "2g", 0, 0.5, 0.2509], ["Ir", "2g", 0, 0.5, 0.7471], ["Ga", "1b", 0.5, 0.5, 0], ["Al", "1d", 0, 0, 0.5]]}}, "notes_on_the_results": {"notes": ["The formation energy is relative to ω-Zr (lower in r²SCAN than its usual form), ferromagnetic bcc Fe, fcc Ir, α-Ga and fcc Al."]}, "run_times": {"relaxation_and_ground_state": ["The learned potential PET-OMat, first guess at the structure, which DFT may not use (8 atoms): 7 s on 4 vCPUs (AMD EPYC).", "r²SCAN single point, 11 runs (8 atoms): from 6 s (150 k-points, light settings) to 42 s (720 k-points, spin-polarised) on 4 vCPUs (Intel Xeon), summing to 4.5 min.", "r²SCAN single point, 7 runs (spin-polarised): from 14 s (16 atoms, 196 k-points, light settings) to 22 s (16 atoms, 200 k-points, light settings) on 16 vCPUs (AMD EPYC), summing to 2.1 min.", "r²SCAN relaxation, 5 runs (8 atoms, spin-polarised): from 14 s (288 k-points, 5 steps) to 20 s (720 k-points, 4 steps) on 16 vCPUs, summing to 81 s.", "r²SCAN single point (16 atoms, 200 k-points, spin-polarised, light settings): 24 s on 16 vCPUs (AMD EPYC).", "r²SCAN single point with band energies (8 atoms, 720 k-points, bands at 318 k-points, spin-polarised): 41 s on 16 vCPUs (Intel Xeon).", "r²SCAN single point with density of states (8 atoms, 245 k-points, 1,960-point k-mesh for the density of states, spin-polarised): 17 s on 16 vCPUs (AMD EPYC).", "r²SCAN+SOC single point with density of states (8 atoms, 245 k-points, 1,960-point k-mesh for the density of states): 28 s on 16 vCPUs (AMD EPYC).", "Together these used 1.7 vCPU-hours."]}}